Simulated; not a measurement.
{"formula": "C16H18BrNO2", "space_group": "P2_1", "property": "band gap", "method": {"name": "HSE06, without phonons or spin–orbit coupling, but for the values that name the coupling", "program": "dft", "known_error": "In our tests on crystals of molecules or rare-gas atoms, HSE06's gap was 2 to 4.6 eV narrower than our G₀W₀'s and 3.8 narrower than one measured band gap, though 0.3 above one edge of absorption."}, "notes": ["HSE06's band edges were sought on its k-mesh, at points where the ground state's bands lie at or near their edges, and where its own levels pointed to a narrower gap. So a place that symmetry doesn't fix is usually taken from those bands, and is only rough.", "Coordinates of k are in the reciprocal axes of the conventional cell."], "structure": {"cell": {"a": 8.898, "b": 5.964, "c": 13.628, "beta": 99.42}, "sites": [["C", "2a", 0.0066, 0, 0.2178], ["C", "2a", 0.046, 0.8568, 0.2981], ["C", "2a", 0.0875, 0.1981, 0.2121], ["C", "2a", 0.0925, 0.8266, 0.5412], ["C", "2a", 0.1646, 0.9114, 0.3746], ["C", "2a", 0.1902, 0.7602, 0.4641], ["C", "2a", 0.2082, 0.252, 0.2868], ["C", "2a", 0.2284, 0.5761, 0.0468], ["C", "2a", 0.2455, 0.1097, 0.3683], ["C", "2a", 0.2938, 0.3748, 0.0242], ["C", "2a", 0.3101, 0.7236, 0.1144], ["C", "2a", 0.4207, 0.252, 0.6597], ["C", "2a", 0.4418, 0.3227, 0.0686], ["C", "2a", 0.4545, 0.336, 0.7673], ["C", "2a", 0.4589, 0.6764, 0.1602], ["C", "2a", 0.4787, 0.9742, 0.8652], ["H", "2a", 0.027, 0.3297, 0.4935], ["H", "2a", 0.0175, 0.2025, 0.6976], ["H", "2a", 0.0575, 0.3103, 0.1495], ["H", "2a", 0.0876, 0.4572, 0.8402], ["H", "2a", 0.1062, 0.7063, 0.6024], ["H", "2a", 0.1253, 0.9935, 0.5702], ["H", "2a", 0.1133, 0.6186, 0.0121], ["H", "2a", 0.1627, 0.5888, 0.4392], ["H", "2a", 0.2314, 0.2562, 0.9725], ["H", "2a", 0.2737, 0.4041, 0.2825], ["H", "2a", 0.2587, 0.8798, 0.1327], ["H", "2a", 0.3347, 0.159, 0.4286], ["H", "2a", 0.3457, 0.383, 0.7889], ["H", "2a", 0.3576, 0.6188, 0.5643], ["H", "2a", 0.3928, 0.8962, 0.5511], ["H", "2a", 0.4208, 0.7044, 0.4617], ["H", "2a", 0.4949, 0.1674, 0.0514], ["H", "2a", 0.4806, 0.9917, 0.2345], ["O", "2a", 0.3231, 0.3574, 0.6006], ["O", "2a", 0.4968, 0.0877, 0.635], ["N", "2a", 0.3524, 0.7506, 0.5134], ["Br", "2a", 0.274, 0.9007, 0.8093]], "relaxed_in": "r²SCAN+rVV10", "starting_structure": "a measured one from the Crystallography Open Database"}, "values": {"band_gap_eV": 5.13, "gap_type": "direct", "valence_top_at": "near k = (0.09, 0, −0.41)", "conduction_bottom_at": "near k = (0.09, 0, −0.41)", "least_direct_gap_eV": 5.13, "band_gap_with_spin_orbit_eV": 5.13}, "ground_state": {"method": "r²SCAN+rVV10", "program": "dft", "energy_above_hull_meV_per_atom": 166, "band_gap_eV": 4.26, "magnetic_order": "none"}, "notes_on_the_results": {"notes": ["The conduction bands are as low at Γ, to within 0.01 eV.", "Spin–orbit coupling doesn't change the gap in r²SCAN on this structure, and so is taken not to change HSE06's."]}, "run_times": {"this_property": ["HSE06 single point with band energies (76 atoms, 8 k-points, bands at 5 k-points): 42 s on 32 vCPUs (Intel Xeon).", "r²SCAN single point, 2 runs (76 atoms): 14 s (18 k-points) and 48 s (60 k-points) on 16 vCPUs (Intel Xeon).", "r²SCAN single point with band energies, 3 runs (76 atoms, 18 k-points): from 19 s (bands at 20 k-points) to 55 s (bands at 48 k-points) on 16 vCPUs, summing to 1.9 min.", "r²SCAN+SOC single point with band energies (76 atoms, 18 k-points, with a search for the band edges over many further k-points): 6.8 min on 16 vCPUs (Intel Xeon).", "Together these used 3.0 vCPU-hours.", "Of these, the runs added for a study of the band edges with spin–orbit coupling (methods run: r²SCAN, r²SCAN+SOC) used 2.6 vCPU-hours.", "A calculation may also rest on runs that weren't added for it."]}}